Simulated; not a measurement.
{"formula": "Y8CoAg2", "space_group": "Cm", "property": "electric field gradients and quadrupole couplings", "method": {"name": "r²SCAN", "program": "dft", "known_error": "These runs use the DFT code's usual PAW data, as the ground state did."}, "notes": ["The gradients are for atoms at rest. Vzz is the tensor's principal value of largest size. A coupling is the size of eQVzz/h, for the isotope's tabulated quadrupole moment Q (Stone, IAEA, INDC(NDS)-0833, 2021). A site's number counts its element's sites in the structure's order.", "The gradients are those of the magnetic state, whose order, uneven filling of the orbitals or slight distortion can give a site a gradient or an asymmetry that the structure's symmetry forbids. Where it makes a site's atoms differ, the largest is given. An NQR line leaves out the hyperfine field of that order, which would split it.", "The remaining notes are on the crystal's structure and ground state.", "r²SCAN puts the magnetic metals Cr, Fe and Co too low in energy beside many of their compounds, so one that has been made can seem unstable, most of all where that element is among its competing phases.", "r²SCAN can give a metal moments that are too large, or that the real one lacks, and can choose the wrong order."], "caution": "Some of these results are doubtful; see the notes after them.", "values": {"sites": {"Y1": {"Vzz_1e21_V_per_m2": 2.2, "asymmetry": 0.87}, "Y2": {"Vzz_1e21_V_per_m2": -2.16, "asymmetry": 0.77}, "Y3": {"Vzz_1e21_V_per_m2": -6.32, "asymmetry": 0.92}, "Y4": {"Vzz_1e21_V_per_m2": 3.68, "asymmetry": 0.56}, "Y5": {"Vzz_1e21_V_per_m2": 1.82, "asymmetry": 0.75}, "Co": {"Vzz_1e21_V_per_m2": -8.12, "asymmetry": 0.55, "Vzz_axis": "along b", "isotope": "59Co", "quadrupole_coupling_size_MHz": 82.5, "highest_NQR_line_MHz": 17.1}, "Ag": {"Vzz_1e21_V_per_m2": 4.72, "asymmetry": 0.26}}}, "structure": {"cell": {"a": 7.425, "b": 16.055, "c": 6.036, "beta": 121.98}, "sites": [["Y", "2a", 0, 0, 0], ["Y", "2a", 0.4688, 0, 0.6625], ["Y", "4b", -0.0025, 0.1113, 0.489], ["Y", "4b", 0.2343, 0.3029, 0.8089], ["Y", "4b", 0.4642, 0.114, 0.1493], ["Co", "2a", 0.7235, 0, 0.5089], ["Ag", "4b", 0.2267, 0.2196, 0.3093]], "relaxed_in": "r²SCAN", "starting_structure": "a calculated one from the Alexandria database"}, "ground_state": {"method": "r²SCAN", "program": "dft", "energy_above_hull_meV_per_atom": 92, "magnetic_order": "ferromagnetic", "kind_of_order_is_decided_in_this_method": false}, "notes_on_the_results": {"notes": ["At Y1, Y2, Y3, Y4, Y5 and Ag, a coarser mesh of k-points may change the gradient by up to a quarter, or by 0.04 × 10²¹ V/m² where it is small.", "Where the asymmetry is near 1, Vzz's sign and axis say little.", "The remaining notes are on the crystal's structure and ground state.", "The magnetic order is undecided, since no order with opposed spins was tried."]}, "run_times": {"this_property": ["r²SCAN single point with electric field gradients (11 atoms, 648 k-points, spin-polarised): 6.1 min on 16 vCPUs (Intel Xeon).", "r²SCAN single point with electric field gradients on a coarser k-mesh as a check (11 atoms, 297 k-points, spin-polarised): 7.7 min on 16 vCPUs (Intel Xeon).", "Together these used 3.7 vCPU-hours."]}}